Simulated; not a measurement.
{"title": "Electromigration barriers: the Ni vacancy on NiSi(101)", "crystal": {"formula": "NiSi", "structure": "MnP type", "space group": "Pnma (62)", "r²SCAN conventional cell's edges in Å, and its angles": [5.111, 3.344, 5.57, 90.0, 90.0, 90.0]}, "face": "A bare cut whose top atoms have shifted to the lowest form that was found within its own cell, 0.12 J/m² under the relaxed ideal cut in r²SCAN. The learned potentials PET-MAD and PET-OMat proposed such forms, and DFT relaxed their lowest few. Such a form can have a whole layer shifted, or two atoms exchanged. There was no search for a wider reconstruction or for segregation. It has Si outermost. The face was chosen before that search, among relaxed ideal cuts. Of this plane's 4 cuts this was the lowest in r²SCAN, at the exact composition. Those cuts are all between whole layers. A face with only part of its top layer wasn't among them, and can be lower.", "method": "Plane-wave PAW DFT, in a periodic slab of 80 atoms, 8.1 Å thick, with its lowest layers held, about 15 Å of vacuum and a dipole correction, at the perfect crystal's lattice at 0 K, with no spin–orbit coupling or zero-point energy. The learned potential PET-MAD proposed the starting structures, and gives none of the values. Structures and vibrations are r²SCAN's, without spin, with 0.25 eV of Gaussian smearing and k-points about 0.23 Å⁻¹ apart. Energies are single points on an interpolated mesh that is twice as fine, extrapolated from 0.15 eV of smearing to none, each with a search for lower electronic and magnetic states at 0.31 Å⁻¹. PBEsol and RPBE take those structures, scaled to their own volumes of the crystal. The smooth cutoff's middle is 480 eV in r²SCAN and 360 eV in the others. The vibrations of the saddle of hop 17, the saddle of hop 19, the saddle of hop 22, the saddle of hop 23, the saddle of hop 35 and the saddle of hop 39 were run separately, in 43 minutes on an H100, and aren't among its listed runs.", "lab_check": "This method missed its lab check. The main method differed from 11 measured barriers of a metal's own adatom, on faces of Al, Cu, Ir, Rh and W, by 22% on average (9 too high), and gave no value for 1 more. Our limit for passing is 20%. Vacancies, formation energies and compounds' faces are unchecked.", "our_tests": "In r²SCAN, on pure metals, larger slabs moved 47 defects' easiest barriers on average by 5% of their mean size (0.29 eV at most, and 8 by over 10%), their formation energies by 10% (0.22 eV, and 22), and 39 activation energies by 4% (0.28 eV, and 7). Denser k-points moved barriers and activation energies by under 1% on average, and δD's prefactor by up to twofold. Compounds' faces weren't tested so. A search can miss a lower form or route. ", "about": "As this defect travels it carries 1 Ni atom the other way. A migration barrier is the highest saddle of the lowest route found on which the defect advances without end, over the lowest form that has the same atoms, which needn't lie on that route. How much it carries depends on its number too, so the activation energy adds its formation energy, with atoms taken from or given to the bulk. That is an effective energy at 300 °C, with the chemical potentials that the bulk's single defects set at the exact composition. δD is its number per area in equilibrium, with its vibrations' entropy, times its diffusion coefficient and an atom's volume, on a terrace with no steps or thermal expansion. Neither δD nor the activation energy is given where it forms for under 0.15 eV in this slab, since a face with so cheap a defect wouldn't stay in this form. Rates are from classical harmonic transition-state theory, with the forms in equilibrium with each other, and are poor for barriers under about 0.15 eV. All methods use r²SCAN's vibrations of all the free atoms, in which any mode under 0.8 THz counts as that, but for a saddle's unstable one. Diffusion is that of a walk on the listed hops. A hop with no prefactor of its own takes that of r²SCAN's limiting one, and a form with no vibrations of its own takes the entropy of r²SCAN's lowest. The walk's count of parallel paths can be threefold off. The temperatures stand for a working chip, an accelerated test and the hottest step in making its wiring, at zero pressure. The current's force isn't calculated here. Lengths are in Å, volumes in Å³, charges in e and moments in μB. Bader charges are rough, and are left out where the program found their basins unstable.", "search": {"about": "The potential tried hops of near atoms of either element into an empty site, and of two in a chain where one alone fell back. The defect had to stay within about 5 Å across, with at most three further misplaced atoms or empty sites, and no deeper than 1.6 Å. It sought no saddle over 7 eV. r²SCAN screened the likely hops by single points, and refined the lowest routes by climbing-image elastic bands.", "on the potential": {"forms": 139, "elastic bands": 1416}, "in r²SCAN": {"single points": 93, "relaxations": 45, "elastic bands": 64}}, "effective formation energy of its lowest form, eV": {"r²SCAN": -0.28, "PBEsol": -0.25, "RPBE": -0.17, "spread": "0.11 eV, or 48% of their mean size"}, "supercell": [[6.6881, -7.5596, 0.0], [6.6881, 7.5596, 0.0], [0.0, 0.0, 23.0]], "top layers of the clean face, in r²SCAN": {"Si": {"mean Bader charge": 0.35}, "Ni": {"mean Bader charge": -0.43}}, "forms, with energies over each method's lowest": [{"form": 1, "energy, eV": {"r²SCAN": 0.0, "PBEsol": 0.0, "RPBE": 0.0}, "in r²SCAN": {"parts": [{"part": "Ni vacancy", "site's depth under the top": 0.7, "neighbours": {"Si": "2 at 2.18, 1 at 3.05, 2 at 3.56", "Ni": "1 at 2.57, 2 at 2.65"}, "neighbours in the perfect cell": {"Si": "1 at 2.30, 2 at 2.36, 2 at 2.39", "Ni": "1 at 2.54, 2 at 2.67"}, "neighbours' mean Bader charges": {"Si": 0.42, "Ni": -0.5}}], "other atoms far off any site, with that distance": [["Si", 1.23], ["Si", 1.23], ["Si", 0.83]], "structure": {"elements, in order": "Si16Ni16Si24Ni23", "positions": [[9.1962, -0.3729, 6.7134], [9.1962, -3.4689, 7.3408], [7.5241, -5.3883, 8.06], [7.5241, -0.9247, 8.6874], [12.5402, -0.3729, 6.7134], [5.8521, 4.0907, 7.3408], [4.1801, 2.1713, 8.06], [10.8682, -0.9247, 8.6874], [2.508, -0.3729, 6.7134], [9.1962, 4.0907, 7.3408], [7.5241, 2.1713, 8.06], [0.836, -0.9247, 8.6874], [5.8521, -0.3729, 6.7134], [5.8521, -3.4689, 7.3408], [10.8682, 2.1713, 8.06], [4.1801, -0.9247, 8.6874], [2.508, 1.8808, 6.5], [7.5241, -1.9521, 6.5578], [2.508, 0.6545, 8.843], [7.5241, -3.1784, 8.9008], [5.8521, 1.8808, 6.5], [10.8682, -1.9521, 6.5578], [5.8521, 0.6545, 8.843], [4.1801, 4.3812, 8.9008], [9.1962, 1.8808, 6.5], [7.5241, 5.6075, 6.5578], [9.1962, 0.6545, 8.843], [7.5241, 4.3812, 8.9008], [5.8521, -5.6788, 6.5], [4.1801, -1.9521, 6.5578], [12.5402, 0.6545, 8.843], [4.1801, -3.1784, 8.9008], [9.2393, -3.8573, 10.4634], [2.5169, 0.6279, 11.1347], [7.5567, -1.3067, 11.8317], [7.5168, -4.3866, 12.3381], [2.4764, 0.4456, 14.2509], [9.7415, -2.9998, 14.8524], [5.852, 3.7335, 10.5226], [5.8526, 0.6229, 11.138], [10.8915, -1.2743, 11.82], [4.2708, 3.1337, 12.5472], [5.8526, -0.4817, 13.9771], [0.6549, 4.0821, 14.6734], [9.1534, 3.7025, 10.4631], [9.1878, 0.6279, 11.1349], [7.5013, 6.2853, 11.82], [7.4343, 3.134, 12.5473], [9.2286, 0.4459, 14.2507], [8.6508, 4.5596, 14.8515], [5.8522, -3.8226, 10.4502], [12.5405, 0.6099, 11.0748], [4.1482, -1.3064, 11.8309], [4.1885, -4.3868, 12.338], [12.5404, 0.1405, 14.2085], [4.3618, -3.4775, 14.6734], [9.2057, -1.5831, 10.2607], [7.5306, -5.4285, 10.3035], [9.2519, -2.8288, 12.5162], [0.7769, 0.938, 12.6503], [2.439, 2.604, 13.8866], [5.8522, 5.9872, 10.2306], [4.2062, 2.1193, 10.3382], [5.8523, 4.7597, 12.584], [4.2113, 0.8661, 12.7317], [4.0061, 6.3716, 14.0328], [7.8825, -1.3514, 14.0678], [2.4987, -1.5831, 10.2605], [7.4983, 2.1196, 10.3383], [2.4536, -2.8288, 12.5157], [7.4935, 0.8662, 12.7319], [9.2663, 2.6041, 13.8861], [7.6989, 6.3721, 14.0325], [5.8526, -1.5679, 10.2842], [10.8618, 2.131, 10.3033], [5.8521, -2.7587, 12.648], [10.9281, 0.9378, 12.6503], [5.8523, -5.0337, 13.9411], [3.8232, -1.3514, 14.0669]]}}}, {"form": 2, "energy, eV": {"r²SCAN": 0.38, "PBEsol": 0.38, "RPBE": 0.33}, "in r²SCAN": {"parts": [{"part": "Si vacancy", "site's depth under the top": 0.0}, {"part": "Ni vacancy", "site's depth under the top": 0.7}, {"part": "Si adatom", "height over the top": 0.32, "straight beneath": "no atom", "neighbours": {"Ni": "1 at 2.24, 1 at 2.28, 1 at 2.35", "Si": "1 at 2.48"}}], "the parts' distances from each other": [2.39, 2.12, 2.97], "other atoms far off any site, with that distance": [["Si", 1.27], ["Si", 0.77]]}}, {"form": 3, "energy, eV": {"r²SCAN": 0.88, "PBEsol": 0.78, "RPBE": 0.74}, "in r²SCAN": {"parts": [{"part": "Ni vacancy", "site's depth under the top": 0.7}], "other atoms far off any site, with that distance": [["Si", 1.48], ["Ni", 1.35], ["Si", 0.73]]}}, {"form": 4, "energy, eV": {"r²SCAN": 0.89, "PBEsol": 0.84, "RPBE": 0.75}, "in r²SCAN": {"parts": [{"part": "Ni vacancy", "site's depth under the top": 0.6}], "other atoms far off any site, with that distance": [["Si", 1.69]]}}, {"form": 5, "energy, eV": {"r²SCAN": 0.99, "PBEsol": 0.98, "RPBE": 0.8}, "in r²SCAN": {"parts": [{"part": "Si vacancy", "site's depth under the top": 0.0}, {"part": "Si on Ni's site", "site's depth under the top": 0.7}], "the parts' distances from each other, from an antisite's lattice site": [2.39]}}, {"form": 6, "energy, eV": {"r²SCAN": 1.01, "PBEsol": 1.0, "RPBE": 0.84}, "in r²SCAN": {"parts": [{"part": "Si vacancy", "site's depth under the top": 0.0}, {"part": "Si on Ni's site", "site's depth under the top": 0.7}], "the parts' distances from each other, from an antisite's lattice site": [2.39], "other atoms far off any site, with that distance": [["Si", 1.39]]}}, {"form": 7, "energy, eV": {"r²SCAN": 1.01, "PBEsol": 1.01, "RPBE": 0.8}, "in r²SCAN": {"parts": [{"part": "Si vacancy", "site's depth under the top": 0.0}, {"part": "Si on Ni's site", "site's depth under the top": 0.6}], "the parts' distances from each other, from an antisite's lattice site": [2.26]}}, {"form": 8, "energy, eV": {"r²SCAN": 1.14, "PBEsol": 1.16, "RPBE": 0.97}, "in r²SCAN": {"parts": [{"part": "Ni vacancy", "site's depth under the top": 0.7}], "other atoms far off any site, with that distance": [["Si", 1.49], ["Ni", 1.45], ["Si", 1.31], ["Si", 0.86], ["Si", 0.63]]}}, {"form": 9, "energy, eV": {"r²SCAN": 1.19, "PBEsol": 1.09, "RPBE": 1.0}, "in r²SCAN": {"parts": [{"part": "Ni vacancy", "site's depth under the top": 0.6}]}}, {"form": 10, "energy, eV": {"r²SCAN": 1.22, "PBEsol": 1.17, "RPBE": 1.06}, "in r²SCAN": {"parts": [{"part": "Ni vacancy", "site's depth under the top": 0.6}], "other atoms far off any site, with that distance": [["Si", 1.35]]}}, {"form": 11, "energy, eV": {"r²SCAN": 1.27, "PBEsol": 1.2, "RPBE": 1.08}, "in r²SCAN": {"parts": [{"part": "Ni vacancy", "site's depth under the top": 0.6}], "other atoms far off any site, with that distance": [["Si", 1.34]]}}, {"form": 12, "energy, eV": {"r²SCAN": 1.35, "PBEsol": 1.31, "RPBE": 1.17}, "in r²SCAN": {"parts": [{"part": "Ni vacancy", "site's depth under the top": 0.6}], "other atoms far off any site, with that distance": [["Si", 1.27]]}}, {"form": 13, "energy, eV": {"r²SCAN": 1.55, "PBEsol": 1.58, "RPBE": 1.38}, "in r²SCAN": {"parts": [{"part": "Ni vacancy", "site's depth under the top": 0.7}, {"part": "Si on Ni's site", "site's depth under the top": 0.6}, {"part": "Ni on Si's site", "site's depth under the top": 0.3}], "the parts' distances from each other, from an antisite's lattice site": [4.15, 2.3, 2.27], "other atoms far off any site, with that distance": [["Si", 1.38], ["Ni", 1.23], ["Si", 0.66]]}}, {"form": 14, "energy, eV": {"r²SCAN": 1.56, "PBEsol": 1.69, "RPBE": 1.37}, "in r²SCAN": {"parts": [{"part": "Si vacancy", "site's depth under the top": 0.3}, {"part": "Ni vacancy", "site's depth under the top": 0.6}, {"part": "Si adatom", "height over the top": 0.38, "straight beneath": "Ni, 4.7 down", "neighbours": {"Ni": "1 at 2.21, 1 at 2.28, 1 at 2.50", "Si": "1 at 2.47, 1 at 2.73, 1 at 2.83"}}], "the parts' distances from each other": [2.27, 2.43, 3.3], "other atoms far off any site, with that distance": [["Si", 1.61], ["Si", 1.25]]}}, {"form": 15, "energy, eV": {"r²SCAN": 1.65, "PBEsol": 1.76, "RPBE": 1.41}, "in r²SCAN": {"parts": [{"part": "Si vacancy", "site's depth under the top": 0.3}, {"part": "Ni vacancy", "site's depth under the top": 0.6}, {"part": "Si adatom", "height over the top": 0.46, "straight beneath": "no atom", "neighbours": {"Ni": "1 at 2.22, 1 at 2.38, 1 at 2.48", "Si": "1 at 2.37, 1 at 2.58"}}], "the parts' distances from each other": [2.27, 2.2, 3.03], "other atoms far off any site, with that distance": [["Si", 1.61]]}}, {"form": 16, "energy, eV": {"r²SCAN": 1.65, "PBEsol": 1.65, "RPBE": 1.43}, "in r²SCAN": {"parts": [{"part": "Si vacancy", "site's depth under the top": 0.0}, {"part": "Si on Ni's site", "site's depth under the top": 0.6}], "the parts' distances from each other, from an antisite's lattice site": [4.04], "other atoms far off any site, with that distance": [["Ni", 1.88], ["Si", 1.61], ["Si", 0.73], ["Si", 0.7]]}}, {"form": 17, "energy, eV": {"r²SCAN": 1.7, "PBEsol": 1.88, "RPBE": 1.46}, "in r²SCAN": {"parts": [{"part": "Si vacancy", "site's depth under the top": 0.3}, {"part": "Ni vacancy", "site's depth under the top": 0.7}, {"part": "Si adatom", "height over the top": 0.18, "straight beneath": "no atom", "neighbours": {"Ni": "1 at 2.36, 1 at 2.48", "Si": "2 at 2.48, 1 at 2.71"}}], "the parts' distances from each other": [2.3, 2.06, 1.75], "other atoms far off any site, with that distance": [["Si", 1.41]]}}, {"form": 18, "energy, eV": {"r²SCAN": 1.81, "PBEsol": 1.98, "RPBE": 1.59}, "in r²SCAN": {"parts": [{"part": "Ni vacancy", "site's depth under the top": 0.7}], "other atoms far off any site, with that distance": [["Si", 1.79], ["Si", 1.35]]}}, {"form": 19, "energy, eV": {"r²SCAN": 1.82, "PBEsol": 1.77, "RPBE": 1.51}, "in r²SCAN": {"parts": [{"part": "Si vacancy", "site's depth under the top": 0.0}, {"part": "Ni vacancy", "site's depth under the top": 0.6}, {"part": "Si on Ni's site", "site's depth under the top": 0.6}, {"part": "Ni adatom", "height over the top": 0.19, "straight beneath": "Ni, 4.5 down", "neighbours": {"Si": "1 at 2.16, 2 at 2.24", "Ni": "1 at 2.48"}}], "the parts' distances from each other, from an antisite's lattice site": [4.04, 2.26, 2.2, 3.34, 2.07, 1.79]}}, {"form": 20, "energy, eV": {"r²SCAN": 1.87, "PBEsol": 1.96, "RPBE": 1.61}, "in r²SCAN": {"parts": [{"part": "Si vacancy", "site's depth under the top": 0.3}, {"part": "Ni vacancy", "site's depth under the top": 0.6}, {"part": "Si adatom", "height over the top": 0.44, "straight beneath": "no atom", "neighbours": {"Ni": "1 at 2.24, 1 at 2.38, 1 at 2.44", "Si": "1 at 2.36, 1 at 2.58"}}], "the parts' distances from each other": [2.27, 2.17, 2.98]}}, {"form": 21, "energy, eV": {"r²SCAN": 1.88, "PBEsol": 1.95, "RPBE": 1.59}, "in r²SCAN": {"parts": [{"part": "Si vacancy", "site's depth under the top": 0.0}, {"part": "Si on Ni's site", "site's depth under the top": 0.6}], "the parts' distances from each other, from an antisite's lattice site": [2.26], "other atoms far off any site, with that distance": [["Ni", 1.72], ["Si", 1.11], ["Si", 0.8], ["Si", 0.65]]}}, {"form": 22, "energy, eV": {"r²SCAN": 1.88, "PBEsol": 1.99, "RPBE": 1.7}, "in r²SCAN": {"parts": [{"part": "Ni vacancy", "site's depth under the top": 0.6}], "other atoms far off any site, with that distance": [["Ni", 1.87], ["Si", 1.27], ["Ni", 0.78], ["Si", 0.65]]}}, {"form": 23, "energy, eV": {"r²SCAN": 1.88, "PBEsol": 1.76, "RPBE": 1.6}, "in r²SCAN": {"parts": [{"part": "Ni vacancy", "site's depth under the top": 0.6}], "other atoms far off any site, with that distance": [["Si", 1.57], ["Ni", 1.44]]}}, {"form": 24, "energy, eV": {"r²SCAN": 1.95, "PBEsol": 1.97, "RPBE": 1.68}, "in r²SCAN": {"parts": [{"part": "Ni vacancy", "site's depth under the top": 0.7}, {"part": "Ni vacancy", "site's depth under the top": 0.6}, {"part": "Ni adatom", "height over the top": -0.01, "straight beneath": "Ni, 4.2 down", "neighbours": {"Si": "1 at 2.23, 2 at 2.27", "Ni": "1 at 2.37, 1 at 2.40"}}], "the parts' distances from each other": [4.15, 1.98, 3.38], "other atoms far off any site, with that distance": [["Si", 1.18], ["Si", 1.08], ["Ni", 0.85], ["Si", 0.75], ["Si", 0.64]]}}, {"form": 25, "energy, eV": {"r²SCAN": 1.99, "PBEsol": 2.06, "RPBE": 1.7}, "in r²SCAN": {"parts": [{"part": "Si vacancy", "site's depth under the top": 0.3}, {"part": "Ni vacancy", "site's depth under the top": 0.6}, {"part": "Si adatom", "height over the top": 0.35, "straight beneath": "no atom", "neighbours": {"Ni": "1 at 2.27, 1 at 2.28, 1 at 2.36", "Si": "1 at 2.51, 1 at 2.62"}}], "the parts' distances from each other": [2.27, 2.19, 2.89], "other atoms far off any site, with that distance": [["Si", 0.98], ["Si", 0.65]]}}, {"form": 26, "energy, eV": {"r²SCAN": 2.01, "PBEsol": 2.08, "RPBE": 1.7}, "in r²SCAN": {"parts": [{"part": "Si vacancy", "site's depth under the top": 0.3}, {"part": "Si vacancy", "site's depth under the top": 0.0}, {"part": "Si on Ni's site", "site's depth under the top": 0.7}, {"part": "Si adatom", "height over the top": 0.42, "straight beneath": "Ni, 2.4 down", "neighbours": {"Si": "1 at 2.36, 1 at 2.39", "Ni": "2 at 2.43, 1 at 2.46"}}], "the parts' distances from each other, from an antisite's lattice site": [4.21, 2.3, 2.03, 2.39, 2.98, 2.41]}}, {"form": 27, "energy, eV": {"r²SCAN": 2.03, "PBEsol": 2.11, "RPBE": 1.8}, "in r²SCAN": {"parts": [{"part": "Ni vacancy", "site's depth under the top": 0.6}], "other atoms far off any site, with that distance": [["Ni", 1.8], ["Si", 1.57]]}}, {"form": 28, "energy, eV": {"r²SCAN": 2.12, "PBEsol": 2.21, "RPBE": 1.85}, "in r²SCAN": {"parts": [{"part": "Ni vacancy", "site's depth under the top": 0.6}, {"part": "Ni vacancy", "site's depth under the top": 0.7}, {"part": "Ni adatom", "height over the top": 0.2, "straight beneath": "no atom", "neighbours": {"Si": "1 at 2.17, 1 at 2.18", "Ni": "1 at 2.28"}}], "the parts' distances from each other": [4.15, 2.12, 2.44], "other atoms far off any site, with that distance": [["Si", 1.41], ["Si", 1.18], ["Si", 0.98]]}}, {"form": 29, "energy, eV": {"r²SCAN": 2.18, "PBEsol": 2.3, "RPBE": 1.9}, "in r²SCAN": {"parts": [{"part": "Si vacancy", "site's depth under the top": 0.3}, {"part": "Ni vacancy", "site's depth under the top": 0.7}, {"part": "Si adatom", "height over the top": 0.15, "straight beneath": "no atom", "neighbours": {"Ni": "1 at 2.31, 1 at 2.34, 1 at 2.87", "Si": "1 at 2.49, 2 at 2.65"}}], "the parts' distances from each other": [2.3, 2.1, 1.89], "other atoms far off any site, with that distance": [["Si", 1.13]]}}], "hops, with energies likewise": [{"hop": 1, "from form": 3, "to form": 1, "moves": ["Ni goes 1.52 Å, from off the sites to Ni's site", "Si goes 1.13 Å, from Si's site to off the sites"], "saddle, eV": {"r²SCAN": 0.88, "PBEsol": 0.78, "RPBE": 0.74}}, {"hop": 2, "from form": 1, "to form": 2, "moves": ["Si goes 2.95 Å", "Si swings aside and back"], "saddle, eV": {"r²SCAN": 0.99, "PBEsol": 0.98, "RPBE": 0.85}}, {"hop": 3, "from form": 6, "to form": 5, "moves": ["Si goes 1.19 Å, from off the sites to Si's site"], "saddle, eV": {"r²SCAN": 1.1, "PBEsol": 1.05, "RPBE": 0.89}}, {"hop": 4, "from form": 7, "to form": 4, "moves": ["Si goes 1.81 Å, from Ni's site to off the sites"], "saddle, eV": {"r²SCAN": 1.15, "PBEsol": 1.06, "RPBE": 0.93}}, {"hop": 5, "from form": 8, "to form": 1, "moves": ["Ni goes 1.54 Å, from off the sites to Ni's site"], "saddle, eV": {"r²SCAN": 1.19, "PBEsol": 1.22, "RPBE": 1.02}}, {"hop": 6, "from form": 4, "to form": 9, "moves": ["Si goes 1.57 Å, from off the sites to Si's site"], "saddle, eV": {"r²SCAN": 1.24, "PBEsol": 1.1, "RPBE": 1.03}}, {"hop": 7, "from form": 9, "to form": 10, "moves": ["Si goes 1.31 Å, from Si's site to off the sites"], "saddle, eV": {"r²SCAN": 1.33, "PBEsol": 1.23, "RPBE": 1.12}}, {"hop": 8, "from form": 9, "to form": 11, "moves": ["Si goes 1.34 Å, from Si's site to off the sites"], "saddle, eV": {"r²SCAN": 1.34, "PBEsol": 1.25, "RPBE": 1.13}}, {"hop": 9, "from form": 9, "to form": 12, "moves": ["Si goes 1.31 Å, from Si's site to off the sites"], "saddle, eV": {"r²SCAN": 1.41, "PBEsol": 1.33, "RPBE": 1.21}}, {"hop": 10, "from form": 6, "to form": 2, "moves": ["Si goes 3.08 Å, from Ni's site to off the sites"], "saddle, eV": {"r²SCAN": 1.42, "PBEsol": 1.36, "RPBE": 1.2}, "note": "To within 0.15 Å, its saddle is also that of hop 11, and they share its rate in the diffusion."}, {"hop": 11, "from form": 5, "to form": 2, "moves": ["Si goes 3.09 Å, from Ni's site to off the sites", "Si goes 1.07 Å, from Si's site to off the sites"], "saddle, eV": {"r²SCAN": 1.42, "PBEsol": 1.36, "RPBE": 1.2}, "note": "To within 0.15 Å, its saddle is also that of hop 10, and they share its rate in the diffusion."}, {"hop": 12, "from form": 1, "to form": 1, "moves": ["Ni goes 3.48 Å, from Ni's site to Ni's site", "Si goes 2.25 Å", "Si goes 0.97 Å", "Si goes 1.07 Å, from Si's site to off the sites", "Si goes 1.07 Å, from off the sites to Si's site"], "saddle, eV": {"r²SCAN": 1.66, "PBEsol": 1.79, "RPBE": 1.48}, "r²SCAN Vineyard prefactor from form 1, THz": 54.0}, {"hop": 13, "from form": 14, "to form": 15, "moves": ["Si goes 1.07 Å, from off the sites to Si's site"], "saddle, eV": {"r²SCAN": 1.68, "PBEsol": 1.79, "RPBE": 1.44}}, {"hop": 14, "from form": 17, "to form": 1, "moves": ["Si goes 2.74 Å, from off the sites to Si's site", "Si goes 1.08 Å, from Si's site to off the sites"], "saddle, eV": {"r²SCAN": 1.91, "PBEsol": 2.02, "RPBE": 1.69}}, {"hop": 15, "from form": 21, "to form": 16, "moves": ["Si goes 1.7 Å, from off the sites to Ni's site", "Si goes 1.65 Å, from Si's site to off the sites", "Si goes 1.49 Å"], "saddle, eV": {"r²SCAN": 1.89, "PBEsol": 1.93, "RPBE": 1.64}}, {"hop": 16, "from form": 3, "to form": 9, "moves": ["Ni goes 3.29 Å, from off the sites to Ni's site", "Si goes 1.3 Å, from off the sites to Si's site"], "saddle, eV": {"r²SCAN": 1.89, "PBEsol": 1.77, "RPBE": 1.63}, "r²SCAN Vineyard prefactor from form 1, THz": 66.0, "note": "To within 0.15 Å, its saddle is also that of hop 17, and they share its rate in the diffusion."}, {"hop": 17, "from form": 1, "to form": 9, "moves": ["Ni goes 4.19 Å, from Ni's site to Ni's site", "Si goes 1.19 Å, from off the sites to Si's site", "Si goes 1.23 Å, from off the sites to Si's site"], "saddle, eV": {"r²SCAN": 1.89, "PBEsol": 1.77, "RPBE": 1.63}, "r²SCAN Vineyard prefactor from form 1, THz": 66.0, "note": "To within 0.15 Å, its saddle is also that of hop 16, and they share its rate in the diffusion."}, {"hop": 18, "from form": 21, "to form": 4, "moves": ["Ni goes 1.7 Å, from off the sites to Ni's site"], "saddle, eV": {"r²SCAN": 1.95, "PBEsol": 1.98, "RPBE": 1.65}}, {"hop": 19, "from form": 19, "to form": 23, "moves": ["Si goes 1.12 Å, from Ni's site to off the sites"], "saddle, eV": {"r²SCAN": 1.95, "PBEsol": 1.81, "RPBE": 1.62}, "r²SCAN Vineyard prefactor from form 1, THz": 110.0}, {"hop": 20, "from form": 8, "to form": 1, "moves": ["Si goes 2.61 Å", "Ni goes 2.23 Å, from off the sites to Ni's site", "Si goes 1.17 Å, from off the sites to Si's site", "Si goes 1.24 Å", "Si goes 1.0 Å, from off the sites to Si's site"], "saddle, eV": {"r²SCAN": 1.95, "PBEsol": 2.01, "RPBE": 1.7}}, {"hop": 21, "from form": 18, "to form": 17, "moves": ["Si goes 1.22 Å, from Si's site to off the sites", "Si goes 1.2 Å, from off the sites to Si's site"], "saddle, eV": {"r²SCAN": 1.98, "PBEsol": 2.1, "RPBE": 1.72}}, {"hop": 22, "from form": 10, "to form": 23, "moves": ["Ni goes 1.67 Å, from Ni's site to off the sites"], "saddle, eV": {"r²SCAN": 1.95, "PBEsol": 1.83, "RPBE": 1.67}, "r²SCAN Vineyard prefactor from form 1, THz": 290.0}, {"hop": 23, "from form": 19, "to form": 7, "moves": ["Ni goes 2.15 Å, from off the sites to Ni's site"], "saddle, eV": {"r²SCAN": 1.98, "PBEsol": 1.94, "RPBE": 1.66}, "r²SCAN Vineyard prefactor from form 1, THz": 250.0}, {"hop": 24, "from form": 4, "to form": 12, "moves": ["Ni goes 3.34 Å, from Ni's site to Ni's site", "Si swings aside and back", "Si swings aside and back", "Si goes 0.62 Å"], "saddle, eV": {"r²SCAN": 2.03, "PBEsol": 1.99, "RPBE": 1.77}}, {"hop": 25, "from form": 25, "to form": 20, "moves": ["Si goes 0.92 Å, from off the sites to Si's site"], "saddle, eV": {"r²SCAN": 1.99, "PBEsol": 2.05, "RPBE": 1.7}, "note": "To within 0.15 Å, its saddle is also that of hop 26, and they share its rate in the diffusion."}, {"hop": 26, "from form": 25, "to form": 15, "moves": ["Si goes 1.3 Å, from Si's site to off the sites"], "saddle, eV": {"r²SCAN": 1.99, "PBEsol": 2.05, "RPBE": 1.7}, "note": "To within 0.15 Å, its saddle is also that of hop 25, and they share its rate in the diffusion."}, {"hop": 27, "from form": 24, "to form": 16, "moves": ["Si goes 1.95 Å, from Si's site to Ni's site", "Si goes 1.9 Å, from off the sites to Si's site", "Si goes 1.19 Å"], "saddle, eV": {"r²SCAN": 2.05, "PBEsol": 2.03, "RPBE": 1.73}}, {"hop": 28, "from form": 4, "to form": 27, "moves": ["Ni goes 1.78 Å, from Ni's site to off the sites"], "saddle, eV": {"r²SCAN": 2.06, "PBEsol": 2.11, "RPBE": 1.82}}, {"hop": 29, "from form": 22, "to form": 12, "moves": ["Ni goes 1.79 Å, from off the sites to Ni's site"], "saddle, eV": {"r²SCAN": 2.05, "PBEsol": 2.04, "RPBE": 1.81}}, {"hop": 30, "from form": 9, "to form": 20, "moves": ["Si goes 2.29 Å, from Si's site to off the sites"], "saddle, eV": {"r²SCAN": 2.07, "PBEsol": 2.1, "RPBE": 1.81}}, {"hop": 31, "from form": 26, "to form": 5, "moves": ["Si goes 2.16 Å, from off the sites to Si's site"], "saddle, eV": {"r²SCAN": 2.15, "PBEsol": 2.23, "RPBE": 1.85}}, {"hop": 32, "from form": 27, "to form": 24, "moves": ["Si goes 1.42 Å, from off the sites to Si's site", "Si goes 1.17 Å, from Si's site to off the sites"], "saddle, eV": {"r²SCAN": 2.21, "PBEsol": 2.22, "RPBE": 1.92}}, {"hop": 33, "from form": 17, "to form": 29, "moves": ["Si goes 1.17 Å, from off the sites to Si's site", "Si goes 1.29 Å, from Si's site to off the sites"], "saddle, eV": {"r²SCAN": 2.2, "PBEsol": 2.3, "RPBE": 1.91}}, {"hop": 34, "from form": 22, "to form": 28, "moves": ["Si goes 1.79 Å, from Si's site to off the sites", "Ni goes 1.35 Å"], "saddle, eV": {"r²SCAN": 2.19, "PBEsol": 2.21, "RPBE": 1.89}, "note": "To within 0.15 Å, its saddle is also that of hop 35, and they share its rate in the diffusion."}, {"hop": 35, "from form": 24, "to form": 28, "moves": ["Ni goes 1.48 Å"], "saddle, eV": {"r²SCAN": 2.19, "PBEsol": 2.21, "RPBE": 1.89}, "r²SCAN Vineyard prefactor from form 1, THz": 290.0, "note": "To within 0.15 Å, its saddle is also that of hop 34, and they share its rate in the diffusion."}, {"hop": 36, "from form": 13, "to form": 17, "moves": ["Si goes 3.54 Å, from Ni's site to off the sites", "Ni goes 2.01 Å, from off the sites to Ni's site", "Si goes 0.65 Å", "Si goes 1.23 Å, from off the sites to Si's site", "Si goes 1.3 Å, from Si's site to off the sites"], "saddle, eV": {"r²SCAN": 2.32, "PBEsol": 2.34, "RPBE": 2.06}}, {"hop": 37, "from form": 1, "to form": 28, "moves": ["Ni goes 2.31 Å, from Ni's site to off the sites", "Si swings aside and back"], "saddle, eV": {"r²SCAN": 2.42, "PBEsol": 2.39, "RPBE": 2.02}, "r²SCAN Vineyard prefactor from form 1, THz": 150.0}, {"hop": 38, "from form": 26, "to form": 29, "moves": ["Si goes 2.28 Å, from Ni's site to off the sites"], "saddle, eV": {"r²SCAN": 2.45, "PBEsol": 2.53, "RPBE": 2.12}}, {"hop": 39, "from form": 13, "to form": 11, "moves": ["Ni goes 3.08 Å, from off the sites to Ni's site", "Si goes 2.87 Å, from Ni's site to Si's site", "Si goes 0.96 Å"], "saddle, eV": {"r²SCAN": 2.53, "PBEsol": 2.59, "RPBE": 2.25}, "r²SCAN Vineyard prefactor from form 1, THz": 140.0}], "directions": {"along [010]": {"the hops in one period of r²SCAN's route, each in some orientation and sense": [12], "limiting hop": {"r²SCAN": 12, "PBEsol": 16, "RPBE": 12}, "migration barrier, eV": {"r²SCAN": 1.66, "PBEsol": 1.77, "RPBE": 1.48, "spread": "0.28 eV, or 17% of their mean size"}, "rates": {"r²SCAN unstable mode, i THz": 1.4, "r²SCAN Vineyard prefactor from form 1, in the fixed cell, THz": 54.0, "prefactor in a method with another limiting hop or lowest form, from r²SCAN's vibrations of those, as used, THz": {"PBEsol": 66.0}, "log10 of the passages over one such saddle each way, per second, over the number of defects in the lowest form": {"100 °C": {"r²SCAN": -8.7, "PBEsol": -10.0, "RPBE": -6.3, "spread": 3.7}, "300 °C": {"r²SCAN": -0.9, "PBEsol": -1.7, "RPBE": 0.7, "spread": 2.4}, "400 °C": {"r²SCAN": 1.3, "PBEsol": 0.6, "RPBE": 2.6, "spread": 2.0}}}, "log10 of the defect's own diffusion coefficient at 300 °C, in cm²/s": {"r²SCAN": -15.8, "PBEsol": -16.6, "RPBE": -14.2}, "limiting saddle, in r²SCAN": {"moving atoms": [{"element": "Ni", "off the straight line": 0.93, "neighbours": {"Si": "1 at 2.25, 1 at 2.28, 1 at 2.32, 1 at 2.35", "Ni": "1 at 2.37"}, "Bader charge": -0.29}, {"element": "Si", "off the straight line": 0.45, "neighbours": {"Ni": "1 at 2.22, 1 at 2.25, 1 at 2.42, 1 at 2.72", "Si": "1 at 2.39"}, "Bader charge": 0.31}, {"element": "Si", "off the straight line": 0.11, "neighbours": {"Ni": "1 at 2.26, 2 at 2.32, 2 at 2.35"}, "Bader charge": 0.44}, {"element": "Si", "off the straight line": 0.04, "neighbours": {"Ni": "1 at 2.25, 1 at 2.34, 1 at 2.37, 1 at 2.87", "Si": "1 at 2.40"}, "Bader charge": 0.26}, {"element": "Si", "off the straight line": 0.18, "neighbours": {"Ni": "1 at 2.22, 1 at 2.31, 1 at 2.47, 1 at 2.81", "Si": "1 at 2.48, 1 at 2.73"}, "Bader charge": 0.3}], "structure": {"elements, in order": "Si16Ni16Si24Ni23", "positions": [[9.1962, -0.3729, 6.7134], [9.1962, -3.4689, 7.3408], [7.5241, -5.3883, 8.06], [7.5241, -0.9247, 8.6874], [12.5402, -0.3729, 6.7134], [5.8521, 4.0907, 7.3408], [4.1801, 2.1713, 8.06], [10.8682, -0.9247, 8.6874], [2.508, -0.3729, 6.7134], [9.1962, 4.0907, 7.3408], [7.5241, 2.1713, 8.06], [0.836, -0.9247, 8.6874], [5.8521, -0.3729, 6.7134], [5.8521, -3.4689, 7.3408], [10.8682, 2.1713, 8.06], [4.1801, -0.9247, 8.6874], [2.508, 1.8808, 6.5], [7.5241, -1.9521, 6.5578], [2.508, 0.6545, 8.843], [7.5241, -3.1784, 8.9008], [5.8521, 1.8808, 6.5], [10.8682, -1.9521, 6.5578], [5.8521, 0.6545, 8.843], [4.1801, 4.3812, 8.9008], [9.1962, 1.8808, 6.5], [7.5241, 5.6075, 6.5578], [9.1962, 0.6545, 8.843], [7.5241, 4.3812, 8.9008], [5.8521, -5.6788, 6.5], [4.1801, -1.9521, 6.5578], [12.5402, 0.6545, 8.843], [4.1801, -3.1784, 8.9008], [9.2255, -3.821, 10.4698], [2.4834, 0.5936, 11.0751], [7.5386, -1.2956, 11.7478], [7.5369, -4.3901, 12.3256], [2.5225, 0.3182, 14.2526], [10.4994, -3.2327, 14.6023], [5.862, 3.7375, 10.551], [5.7763, 0.5935, 11.0991], [10.9195, -1.2542, 11.8663], [4.2192, 3.1416, 12.4633], [5.84, 0.4028, 14.1281], [1.0814, 4.2142, 14.6101], [9.1844, 3.7157, 10.5451], [9.2547, 0.64, 11.1265], [7.5009, 6.297, 11.8391], [7.4837, 3.0659, 12.4944], [9.1755, 0.5267, 14.1057], [7.7766, 4.2067, 14.5783], [5.8256, -3.8338, 10.4732], [12.5658, 0.63, 11.0911], [4.1249, -1.3204, 11.8429], [4.1635, -4.3335, 12.5724], [12.5738, 0.294, 14.2103], [5.4246, -2.8966, 14.8788], [9.2576, -1.5661, 10.2664], [7.5327, -5.4162, 10.2936], [9.1743, -2.7653, 12.5711], [0.8574, 0.9429, 12.6467], [2.4812, 2.5687, 13.916], [5.8515, 5.9767, 10.269], [4.1865, 2.1459, 10.325], [5.8595, 4.7291, 12.7223], [4.092, 0.9119, 12.6341], [4.0729, 6.4582, 14.0567], [7.5438, -1.1748, 14.0005], [2.4775, -1.6011, 10.2573], [7.5159, 2.1373, 10.3342], [2.4267, -2.824, 12.6341], [7.489, 0.8201, 12.5097], [7.4814, 1.9789, 14.5758], [7.5827, 6.3508, 14.048], [5.8151, -1.5883, 10.2515], [10.8625, 2.1584, 10.3369], [5.8947, -2.758, 12.5627], [10.9626, 0.9857, 12.6658], [5.9878, -4.9505, 13.917], [4.2314, -1.1789, 14.0576]]}}}, "across [010]": {"the hops in one period of r²SCAN's route, each in some orientation and sense": [37, 34, 29, 9, 17], "limiting hop": {"r²SCAN": 37, "PBEsol": 37, "RPBE": 37}, "migration barrier, eV": {"r²SCAN": 2.42, "PBEsol": 2.39, "RPBE": 2.02, "spread": "0.40 eV, or 18% of their mean size"}, "rates": {"r²SCAN unstable mode, i THz": 2.9, "r²SCAN Vineyard prefactor from form 1, in the fixed cell, THz": 150.0, "log10 of the passages over one such saddle each way, per second, over the number of defects in the lowest form": {"100 °C": {"r²SCAN": -18.5, "PBEsol": -18.1, "RPBE": -13.1, "spread": 5.4}, "300 °C": {"r²SCAN": -7.1, "PBEsol": -6.8, "RPBE": -3.6, "spread": 3.5}, "400 °C": {"r²SCAN": -4.0, "PBEsol": -3.7, "RPBE": -0.9, "spread": 3.1}}}, "log10 of the defect's own diffusion coefficient at 300 °C, in cm²/s": {"r²SCAN": -21.0, "PBEsol": -20.8, "RPBE": -17.5}, "limiting saddle, in r²SCAN": {"moving atoms": [{"element": "Ni", "off the straight line": 0.47, "neighbours": {"Si": "1 at 2.13, 1 at 2.16", "Ni": "1 at 2.49"}, "Bader charge": -0.35}, {"element": "Si", "off the straight line": 0.18, "neighbours": {"Ni": "1 at 2.19, 1 at 2.30, 1 at 2.46, 1 at 2.62", "Si": "1 at 2.44"}, "Bader charge": 0.33}], "structure": {"elements, in order": "Si16Ni16Si24Ni23", "positions": [[9.1962, -0.3729, 6.7134], [9.1962, -3.4689, 7.3408], [7.5241, -5.3883, 8.06], [7.5241, -0.9247, 8.6874], [12.5402, -0.3729, 6.7134], [5.8521, 4.0907, 7.3408], [4.1801, 2.1713, 8.06], [10.8682, -0.9247, 8.6874], [2.508, -0.3729, 6.7134], [9.1962, 4.0907, 7.3408], [7.5241, 2.1713, 8.06], [0.836, -0.9247, 8.6874], [5.8521, -0.3729, 6.7134], [5.8521, -3.4689, 7.3408], [10.8682, 2.1713, 8.06], [4.1801, -0.9247, 8.6874], [2.508, 1.8808, 6.5], [7.5241, -1.9521, 6.5578], [2.508, 0.6545, 8.843], [7.5241, -3.1784, 8.9008], [5.8521, 1.8808, 6.5], [10.8682, -1.9521, 6.5578], [5.8521, 0.6545, 8.843], [4.1801, 4.3812, 8.9008], [9.1962, 1.8808, 6.5], [7.5241, 5.6075, 6.5578], [9.1962, 0.6545, 8.843], [7.5241, 4.3812, 8.9008], [5.8521, -5.6788, 6.5], [4.1801, -1.9521, 6.5578], [12.5402, 0.6545, 8.843], [4.1801, -3.1784, 8.9008], [9.235, -3.859, 10.4604], [2.5042, 0.6364, 11.1555], [7.5846, -1.3061, 11.781], [7.5375, -4.396, 12.3734], [2.3138, 0.2674, 14.1832], [9.7096, -3.0001, 14.8519], [5.8424, 3.7309, 10.5186], [5.856, 0.618, 11.1484], [10.9207, -1.2852, 11.8674], [4.2721, 3.1303, 12.5353], [5.7593, -0.6345, 13.8888], [0.6433, 4.0735, 14.7001], [9.1497, 3.7318, 10.4634], [9.213, 0.6112, 11.1054], [7.4841, 6.3227, 11.8001], [7.4819, 3.0724, 12.4239], [9.2427, 0.4704, 14.276], [7.7266, 4.3057, 14.5167], [5.861, -3.8138, 10.4525], [12.5034, 0.6256, 11.0779], [4.1518, -1.3185, 11.9789], [4.1642, -4.3364, 12.3395], [12.4107, 0.4031, 14.2953], [4.1262, -2.8038, 14.3191], [9.2466, -1.592, 10.258], [7.521, -5.4207, 10.3079], [9.263, -2.8359, 12.5312], [0.7353, 0.9657, 12.6436], [2.4882, 2.5425, 13.8957], [5.8418, 5.9803, 10.2465], [4.2002, 2.1133, 10.3429], [5.9227, 4.7075, 12.6576], [4.1922, 0.8683, 12.6945], [4.0562, 6.392, 14.0717], [7.8835, -1.3396, 14.0378], [2.5255, -1.5609, 10.2796], [7.5069, 2.1085, 10.3173], [2.4395, -2.7646, 12.5515], [7.5672, 0.8344, 12.6847], [9.2369, 2.6738, 13.9148], [7.3299, 6.3993, 14.0038], [5.8143, -1.5649, 10.2828], [10.8542, 2.1631, 10.3021], [5.936, -2.732, 12.6058], [10.8727, 0.9942, 12.6425], [5.7093, -4.887, 13.944], [4.2297, 0.2721, 15.1098]]}}}}, "for reference, copper's vacancy on (111), calculated alike": {"migration barrier, eV": {"r²SCAN": 0.74, "PBEsol": 0.75, "RPBE": 0.63}, "activation energy, with its formation, eV": {"r²SCAN": 1.61, "PBEsol": 1.68, "RPBE": 1.35}}, "doubts": ["Some of these results are doubtful; see the notes after them."], "notes_on_the_results": {"doubts": ["The potential's search left paths untried or unsettled that might be lower.", "Its lowest form, or one on its route, disturbs atoms half a cell apart, and so feels its own image. A larger cell could change its energies by more than in our tests. ", "A repeat in a wider cell, of 120 sites, gave no result, since even without the defect it has an unstable mode, which may be an error of the k-points or the functional.", "In r²SCAN the Ni vacancy on (101) forms for under 0.15 eV, so in equilibrium this face wouldn't stay in this form.", "In r²SCAN the Si adatom on (101) forms for under 0.15 eV, so in equilibrium this face wouldn't stay in this form."]}, "run_times": ["r²SCAN relaxation of the crystal, and its stresses in each functional, in the DFT code (8 atoms): 118 s on 16 vCPUs (AMD EPYC).", "r²SCAN relaxation of the clean face in the DFT code (20 atoms): 9 s on 16 vCPUs (AMD EPYC).", "r²SCAN relaxation, 7 runs (79 to 80 atoms): 35 to 128 s each on 16 vCPUs (AMD EPYC, Intel Xeon, Intel Xeon 6975P-C).", "r²SCAN single point, with a search for lower electronic states, in the DFT code, 31 runs (79 to 120 atoms): 20 to 38 s each on one H100.", "PBEsol single point, with a search for lower electronic states, in the DFT code, 31 runs (79 to 120 atoms): 13 to 24 s each on one H100.", "RPBE single point, with a search for lower electronic states, in the DFT code, 31 runs (79 to 120 atoms): 14 to 28 s each on one H100.", "r²SCAN vibrations in the DFT code, 2 runs (80 to 120 atoms): 65 to 94 s each on one H100.", "search for forms and paths on a learned potential, 2 runs (79 to 119 atoms): 2,083 to 6,481 s each on 16 vCPUs (AMD EPYC, Intel Xeon).", "r²SCAN single points on proposed structures in the DFT code, 10 runs (79 atoms): 66 to 405 s each on 16 vCPUs (AMD EPYC, AMD EPYC 9R45, Intel Xeon, Intel Xeon 6975P-C).", "r²SCAN relaxation, 40 runs (79 to 120 atoms): 10 to 23 s each on one H100.", "r²SCAN climbing-image elastic band in the DFT code, 44 runs (79 atoms): 24 to 110 s each on one H100.", "r²SCAN climbing-image elastic band in the DFT code, 20 runs (79 atoms): 279 to 2,590 s each on 16 vCPUs (AMD EPYC, AMD EPYC 9755, AMD EPYC 9R45, Intel Xeon, Intel Xeon 6975P-C, Intel Xeon Platinum 8488C).", "r²SCAN single point, with a search for lower electronic states, in the DFT code, 40 runs (79 atoms): 244 to 1,053 s each on 16 vCPUs (AMD EPYC, AMD EPYC 9755, AMD EPYC 9R45, Intel Xeon, Intel Xeon 6975P-C).", "PBEsol single point, with a search for lower electronic states, in the DFT code, 40 runs (79 atoms): 86 to 359 s each on 16 vCPUs (AMD EPYC, AMD EPYC 9755, AMD EPYC 9R45, Intel Xeon, Intel Xeon Platinum 8488C).", "RPBE single point, with a search for lower electronic states, in the DFT code, 40 runs (79 atoms): 80 to 419 s each on 16 vCPUs (AMD EPYC, AMD EPYC 9755, AMD EPYC 9R45, Intel Xeon, Intel Xeon 6975P-C, Intel Xeon Platinum 8488C).", "r²SCAN vibrations, for some of the atoms, in the DFT code, 17 runs (79 atoms): 106 to 163 s each on one H100.", "search for forms and paths on a learned potential, 2 runs (79 atoms): 3,991 to 4,583 s each on 32 vCPUs (AMD EPYC).", "r²SCAN single points on proposed structures in the DFT code, 7 runs (79 atoms): 9 to 35 s each on one H100."]}